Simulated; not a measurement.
{"formula": "Y3Pt4Ga2", "space_group": "C2/m", "property": "orbital make-up of the electronic states", "method": {"name": "r²SCAN, with Löwdin's projections of the states", "program": "our DFT code", "known_error": "In our tests on 61 crystals, our DFT code and VASP agreed within 0.05 eV on a centre and 1 point on a share nine times in ten, but another choice of orbitals often changes a share by 10 to 60% of itself, and typically moves a centre by 0.1 eV, or by 0.3 for an early metal's d and 0.7 for a metal's p."}, "notes": ["Our DFT code projects the states on free atoms' orbitals, made orthogonal by Löwdin's method, and our own script averages over energy, so counts and shares are approximate.", "A shell's centre is the mean energy of the middle 80% of its filled states, over all its element's atoms, and its marks are the means around their 10% and 90% points. Its count includes its share of the bonds, so a formally empty shell has one too.", "Energies are from the Fermi level, and states are counted down to −12 eV, or −17 for Y 4d, Ga 4s and Ga 4p. A shell may have gaps between its marks, so its centre is a mean and needn't be a level. Weight in a distant band can pull a mark far out, and the centre too.", "Densities of states are of both spins, and are converged to about 5%, except beside narrow peaks and in dips. Those at the Fermi level are averaged over about 0.1 eV, so beside a steep edge they take in its tail.", "The rest of the states lies in shells that aren't named, such as most elements' outer s, or in no orbital, as between the atoms. Most metals' empty p shells aren't projected on, so their neighbours' counts and shares take in part of that weight.", "The d shell of Y is wide enough to take in part of the neighbours' states, so its weight in the filled states and at the Fermi level can be too high.", "These states are calculated without spin–orbit coupling, which would split Pt 5d."], "structure": {"cell": {"a": 10.015, "b": 4.246, "c": 8.666, "beta": 97.33}, "sites": [["Y", "2a", 0, 0, 0], ["Y", "4i", 0.3804, 0, 0.6161], ["Pt", "4i", 0.0901, 0, 0.632], ["Pt", "4i", 0.2883, 0, 0.9097], ["Ga", "4i", 0.319, 0, 0.213]], "relaxed_in": "r²SCAN", "starting_structure": "a calculated one from the Alexandria database"}, "values": {"filled_shells": {"Y 4d": {"electrons_per_atom": 1.9, "centre_eV": -2.83, "lower_mark_eV": -6.0, "upper_mark_eV": -0.3}, "Pt 5d": {"electrons_per_atom": 9.0, "centre_eV": -3.69, "lower_mark_eV": -5.3, "upper_mark_eV": -2.1}, "Ga 4s": {"electrons_per_atom": 1.2, "centre_eV": -7.13, "lower_mark_eV": -9.0, "upper_mark_eV": -1.8}, "Ga 4p": {"electrons_per_atom": 2.4, "centre_eV": -3.39, "lower_mark_eV": -6.1, "upper_mark_eV": -0.5}}, "states_at_the_fermi_level_per_eV_per_atom": 0.49, "mean_states_per_eV_per_atom_in_ranges_from_the_fermi_level": {"−1.5 to 0 eV": 0.45, "−0.3 to 0 eV": 0.5, "0 to 0.3 eV": 0.49, "0 to 1.5 eV": 0.56}, "shares_at_the_fermi_level_percent": {"Y 4d": 42, "Ga 4p": 20, "Pt 5d": 17, "Ga 4s": 2, "the rest": 19}, "states_at_the_fermi_level_per_eV_per_atom_of_its_element": {"Y 4d": 0.61, "Pt 5d": 0.19, "Ga 4s": 0.05, "Ga 4p": 0.44}}, "ground_state": {"method": "r²SCAN", "program": "our DFT code", "energy_above_hull_meV_per_atom": 77, "magnetic_order": "none"}, "notes_on_the_results": {"notes": ["Within 1.5 eV of the Fermi level the density of states, per eV and atom and averaged over about 0.1 eV, is highest (0.68) at +0.70 eV. Within 1.5 eV of the Fermi level it is lowest (0.38) at −1.00 eV.", "The remaining notes are on the crystal's structure and ground state.", "Another structure of this formula, one from Alexandria in space group C2/m too but with its atoms arranged differently, lies 50 meV per atom below the crystal."]}, "run_times": {"this_property": ["Our DFT code, r²SCAN single point with density of states (9 atoms, 324 k-points, 2,312-point k-mesh for the density of states): 39 s on 16 vCPUs (AMD EPYC)."]}}